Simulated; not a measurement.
{"formula": "Mg10Si3O14(OH)4", "space_group": "Pnnm", "property": "the elastic constants, and the bulk, shear and Young's moduli", "method": {"name": "small strains, starting from the crystal as relaxed in rVV10", "program": "VASP 6.6.1", "run_in": "rVV10", "as_run": ["VASP strained the relaxed crystal, in rVV10."], "in_general": "The cell is strained slightly along each independent direction, its atoms are relaxed, and the elastic constants are read from the stresses, in the ground state's own method and magnetic order. The moduli are Hill's means for a dense polycrystal at 0 K. They say how a perfect crystal gives at first, and nothing of when it yields or breaks. Our DFT code, VASP or ABINIT gives the forces and stresses, and our own scripts fit the constants to them. Outside our DFT code they also relax the atoms, and they correct VASP's stress for its cutoff."}, "notes": ["VASP strained the relaxed crystal, in rVV10."], "structure": {"cell": {"a": 5.161, "b": 14.125, "c": 8.817}, "sites": [["Mg", "4e", 0, 0, 0.3418], ["Mg", "4f", 0, 0.5, 0.3214], ["Mg", "4g", 0.3311, 0.1743, 0], ["Mg", "8h", 0.1589, 0.823, 0.1762], ["H", "8h", 0.0777, 0.1909, 0.3975], ["Si", "2a", 0, 0, 0], ["Si", "4g", 0.0141, 0.3764, 0], ["O", "4g", 0.0074, 0.2585, 0], ["O", "4g", 0.294, 0.586, 0], ["O", "4g", 0.3063, 0.9205, 0], ["O", "8h", 0.0179, 0.2471, 0.3413], ["O", "8h", 0.1447, 0.0736, 0.1456], ["O", "8h", 0.168, 0.4137, 0.1567]], "relaxed_in": "rVV10", "starting_structure": "a published one from the Crystallography Open Database, whose coordinates are uncertain"}, "values": {"bulk_modulus_in_GPa": 140, "shear_modulus_in_GPa": 89, "Young's_modulus_in_GPa": 220}, "notes_on_the_results": {"notes": ["Elastic constants in GPa (atoms relaxed under strains of about 1%, x along a and y in the plane of a and b): C₁₁ = 257, C₁₂ = 64.5, C₁₃ = 90.8, C₂₂ = 287, C₂₃ = 71.1, C₃₃ = 264, C₄₄ = 82.5, C₅₅ = 89.2, C₆₆ = 81.4.", "A polycrystal, by Hill's mean: bulk modulus 140 GPa, shear modulus 88.9 GPa, Young's modulus 220 GPa, Poisson's ratio 0.24."]}, "run_times": {"this_calculation": ["The learned potential PET-OMat, finite-difference Hessian to precondition DFT's relaxation, 7 runs (70 atoms): 26 to 40 s each on 4 vCPUs (AMD EPYC), summing to 4.0 min.", "VASP, rVV10 relaxation in a fixed cell for the elastic constants, 7 runs (70 atoms, 30 k-points): from 15 min (2 steps) to 39 min (4 steps) on 32 vCPUs, summing to 3.1 h.", "Together these used 99 vCPU-hours."]}}